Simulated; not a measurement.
{"formula": "C20H20N6NiO10", "space_group": "P-1", "property": "magnetic ground state among collinear orders", "method": {"name": "r²SCAN+rVV10", "program": "dft", "known_error": "On insulators without a U in our tests, it told rightly whether a magnet has a net moment or is an antiferromagnet in 124 of 135, missed measured ordered moments by 0.4 μB on average, and gave an order to 9 of 22 that really have none. Its competing phases and elements may have used any of our builds. Put on one zero, their energies agreed within 0.13 meV per atom in nine of ten, but about one magnetic run in fifty ended in another state."}, "notes": ["The moments are spins alone, and a site's is that within a sphere whose radius is about 0.4 of its atom's shortest bond.", "A label such as O3 counts that element's sites, in the structure's order.", "Without a U, the gap in r²SCAN+rVV10 of a compound with moments on an open d shell can be several times too narrow."], "caution": "Some of these results are doubtful; see the notes after them.", "structure": {"cell": {"a": 5.568, "b": 7.726, "c": 12.464, "alpha": 77.7, "beta": 89.61, "gamma": 89.21}, "sites": [["Ni", "1a", 0, 0, 0], ["C", "2i", 0.0596, 0.6216, 0.1247], ["C", "2i", 0.1708, 0.995, 0.2283], ["C", "2i", 0.2162, 0.8934, 0.4299], ["C", "2i", 0.2846, 0.5074, 0.8896], ["C", "2i", 0.2982, 0.3339, 0.943], ["C", "2i", 0.3093, 0.8941, 0.3256], ["C", "2i", 0.3354, 0.8088, 0.5238], ["C", "2i", 0.3545, 0.2846, 0.5919], ["C", "2i", 0.4488, 0.2767, 0.4893], ["C", "2i", 0.4777, 0.1985, 0.6848], ["O", "2i", 0.0095, 0.9167, 0.7519], ["O", "2i", 0.1323, 0.4454, 0.4031], ["O", "2i", 0.2416, 0.9827, 0.1332], ["O", "2i", 0.2895, 0.9114, 0.918], ["O", "2i", 0.3848, 0.335, 0.3021], ["N", "2i", 0.0573, 0.5327, 0.8475], ["N", "2i", 0.0817, 0.2546, 0.9337], ["N", "2i", 0.3129, 0.3587, 0.3914], ["H", "2i", 0.0106, 0.3508, 0.196], ["H", "2i", 0.0472, 0.9619, 0.4341], ["H", "2i", 0.2424, 0.6389, 0.1476], ["H", "2i", 0.1878, 0.3557, 0.5977], ["H", "2i", 0.2067, 0.9072, 0.8481], ["H", "2i", 0.2664, 0.8104, 0.6051], ["H", "2i", 0.4122, 0.6127, 0.8784], ["H", "2i", 0.4471, 0.2618, 0.9868], ["H", "2i", 0.4379, 0.9774, 0.8992], ["H", "2i", 0.407, 0.2043, 0.7652]], "relaxed_in": "r²SCAN+rVV10", "starting_structure": "a measured one from the Crystallography Open Database"}, "values": {"magnetic_order": "ferromagnetic", "kind_of_order_is_decided_in_this_method": false, "net_moment_μB_per_formula_unit": 2.0, "magnetisation_T": 0.044, "site_moments_μB": {"Ni": 1.66, "O3": 0.03, "N2": 0.03}, "list_of_orders": [{"order": "spins opposed in all of the Ni–Ni pairs at 5.57 Å, all at 7.73 Å and all at 12.46 Å", "energy_meV_per_magnetic_atom": -0.2}, {"order": "spins opposed in all of the Ni–Ni pairs at 5.57 Å, all at 7.73 Å and none at 12.46 Å", "energy_meV_per_magnetic_atom": -0.2}, {"order": "spins opposed in all of the Ni–Ni pairs at 5.57 Å, none at 7.73 Å and all at 12.46 Å", "energy_meV_per_magnetic_atom": -0.1}, {"order": "spins opposed in all of the Ni–Ni pairs at 5.57 Å, none at 7.73 Å and none at 12.46 Å", "energy_meV_per_magnetic_atom": -0.1}, {"order": "parallel spins", "energy_meV_per_magnetic_atom": 0}]}, "ground_state": {"method": "r²SCAN+rVV10", "program": "dft", "energy_above_hull_meV_per_atom": 292}, "notes_on_the_results": {"notes": ["By their coarse meshes of k-points, the list's energies can be several meV off.", "The lowest orders that were compared lie within 1 meV per magnetic atom of each other, so in this method the crystal would order only below about 10 K, if at all, unless other pairs of spins couple more strongly.", "Its volume ends 6% smaller than in the measured structure from which it began. The calculation leaves out thermal and zero-point expansion.", "The magnetic order is undecided, since the lowest states are too close to rank with confidence. One of them has opposed spins and no net moment, and the values are for another.", "No state is clearly lower than this one, of those found from nine collinear starts. The list's distances and energies, per Ni, are from rougher runs with fewer k-points, on the structure relaxed from parallel spins. With the full k-points, and relaxed only where that promised a gain, the best other state lies 0.2 meV per Ni lower. That is so slight that parallel spins are shown by convention. The list leaves out further states, from −0.1 up.", "Removing the spin costs 1.7 eV with no atom moved, so that wasn't relaxed."]}}